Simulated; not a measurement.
{"formula": "KScO2", "space_group": "R-3m", "property": "point defect", "of": {"defect": "Fe on Sc's site"}, "method": {"name": "HSE06 supercell at one k-point, with the atoms held where r²SCAN left them after a search in PBEsol, and corrected for its size", "program": "VASP 6.6.1, with our DFT code for the band gap and the permittivities, and pydefect 0.10.1 for the correction", "known_error": "Twelve levels of V to Ni in five semiconductors, none an oxide or halide, lay 0.2 eV too near the valence band on average and up to 0.75."}, "notes": ["Charges from +3 to −3 were calculated, in a supercell of 64 atoms whose images lie 9.6 Å apart. There, at one mean-value k-point, away from Γ, VASP relaxed 36 defect structures with PBEsol, and then, with r²SCAN, the best at each charge that the defect held. A relaxation stops, often at its first step in the second functional, once it is predicted to gain under 4 meV more in the first or 8 meV in the second, and that gain is counted. One that runs out of steps may have up to 50 meV left. The size correction (after Kumagai and Oba) uses a static permittivity of 8.4 to 19.0 by axis.", "Where Fe has a partly filled d or f shell, its levels are less sure, since its structures and spins come from semilocal functionals, and a hybrid too can misplace such a shell.", "Only the nearest neighbours are listed, so longer bonds may be left out.", "The remaining notes are on the crystal's structure and ground state.", "The gap in r²SCAN is typically 20 to 30% too narrow, by our tests."], "caution": "Some of these results are doubtful; see the notes after them.", "values": {"host_band_gap_eV": 5.36, "stable_charges": [2, 1, 0, -1], "transition_levels": [{"charges": "+2/+1", "above_valence_band_eV": 0.65, "below_conduction_band_eV": 4.71}, {"charges": "+1/0", "above_valence_band_eV": 0.83, "below_conduction_band_eV": 4.53}, {"charges": "0/-1", "above_valence_band_eV": 3.27, "below_conduction_band_eV": 2.09}]}, "structure": {"cell": {"a": 3.213, "c": 18.314}, "sites": [["K", "3a", 0, 0, 0], ["Sc", "3b", 0, 0, 0.5], ["O", "6c", 0, 0, 0.226]], "relaxed_in": "r²SCAN", "starting_structure": "a calculated one from the Materials Project"}, "ground_state": {"method": "r²SCAN", "program": "our DFT code", "energy_above_hull_meV_per_atom": 0, "magnetic_order": "none"}, "notes_on_the_results": {"notes": ["VASP then ran HSE06 on six of the defect's structures and on the perfect cell, with the atoms held. Those are the states that were stable in r²SCAN or might become so, with any other spin that lay lowest in PBEsol but that neither of the two could hold, and the hybrid hasn't tested any other charge. The valence-band top is the perfect cell's highest level, moved by r²SCAN's step from its k-point to the true top, and the gap of 5.4 eV is HSE06's by our DFT code.", "As the Fermi level rises through the gap, the defect's charge goes from +2 to +1, then 0, then −1. (+2/+1) lies 0.65 eV above the valence-band top and 4.71 eV below the conduction-band bottom. (+1/0) lies 0.83 eV above the valence-band top and 4.53 eV below the conduction-band bottom. (0/−1) lies 3.27 eV above the valence-band top and 2.09 eV below the conduction-band bottom.", "Counting from the valence-band top, the study from r²SCAN's energies, in the same gap, has (+2/+1) at 1.25 eV; (+1/0) at 1.43 eV; (0/−1) at 3.52 eV; (−1/−2) at 5.27 eV.", "At a charge of −1, with four unpaired electrons and 93% of the atoms' spin on one Fe, it has 6 O at 2.15 to 2.23 Å, where Sc had 6 O at 2.15 Å. At a charge of 0, with five unpaired electrons and 86% of the atoms' spin on one Fe, it has 6 O at 2.11 Å, where Sc had 6 O at 2.15 Å. At a charge of +1, with four unpaired electrons and 91% of the atoms' spin on one Fe, it has 6 O at 1.88 to 2.13 Å, where Sc had 6 O at 2.15 Å. At a charge of +2, with three unpaired electrons and 92% of the atoms' spin on one Fe, it has 6 O at 1.93 Å, where Sc had 6 O at 2.15 Å.", "In HSE06 some of the charge is in a band at a charge of +3, so that state is left out.", "The charge +1 is stable by only 0.09 eV, which is within this method's error, so it may not be stable at all. HSE06 often makes so wide a gap too narrow, by a few tenths of an eV or, in the widest, by over 2 eV, so levels may lie further from one edge or both than is given, and one just inside the true gap may be missed."]}, "run_times": {"this_property": ["Our DFT code, r²SCAN single point (4 atoms, 196 k-points): 2 s on 4 vCPUs (AMD EPYC).", "Our DFT code, HSE06 single point with band energies (4 atoms, 100 k-points, bands at 4 k-points): 77 s on 16 vCPUs (Intel Xeon).", "Our DFT code, r²SCAN single point with band energies (4 atoms, 432 k-points, bands at 4 k-points): 4 s on 4 vCPUs (AMD EPYC).", "Our DFT code, r²SCAN DFPT Γ-point phonons, permittivity and Born charges with their ground state (4 atoms, 196 k-points, further k-points of its own for the field's response): 13 s on 4 vCPUs (AMD EPYC).", "pydefect, finite-size charge corrections, 43 runs: 2 to 3 s each on 4 vCPUs, summing to 1.7 min.", "Its runs, timed or not, include those on the perfect crystal, and the semilocal search for the defect's structures."]}}